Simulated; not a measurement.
{"formula": "Ti3W", "space_group": "Fm-3m", "property": "dilute substitutional solute", "of": {"solute": "Mn"}, "method": {"name": "r²SCAN supercell, relaxed in a fixed cell and corrected for its strain", "program": "dft", "known_error": "In pure non-magnetic metals, plain r²SCAN missed 22 measured heats of solution by 0.13 eV on average and up to 0.5, 32 changes of volume by 0.6 Å³ and up to 3.8, with transition metals' the worst, and 18 bindings with a vacancy by 0.07 eV and up to 0.2, and all three heats at saturation were 0.3 to 0.7 eV too high; no compound was checked; no magnet was checked in this functional."}, "notes": ["One atom of Mn took the place of one of W or Ti in a ferromagnetic supercell of 64 atoms that repeats every 11.1 Å, and the atoms were relaxed in the fixed cell. Each of three unlike sites was calculated.", "No site between the atoms was calculated. Each relaxation kept its starting symmetry, so a lower form with less would have been missed. Zero-point motion and the entropy of vibrations are left out.", "An element's sites are numbered in the order in which the structure lists them.", "The values leave out spin–orbit coupling.", "The remaining notes are on the crystal's structure and ground state.", "r²SCAN can give a metal moments that are too large, or that the real one lacks, and can choose the wrong order."], "structure": {"cell": {"a": 6.418}, "sites": [["Ti", "4a", 0, 0, 0], ["Ti", "8c", 0.25, 0.25, 0.25], ["W", "4b", 0.5, 0.5, 0.5]], "relaxed_in": "r²SCAN", "starting_structure": "an ordered model of a disordered alloy, made by putting other elements into a structure from the Materials Project or the Crystallography Open Database and relaxing it with the learned potential PET-OMat"}, "values": {"replaces": "W", "heat_of_solution_from_its_element_eV": -0.78, "chemical_potential_of_the_replaced_atom_for_that_heat_from_its_element_eV": -0.11, "heat_of_solution_at_saturation_eV": -0.53, "change_of_volume_Å3_per_solute_atom": 0.9, "solute_moment_μB": -3.6}, "ground_state": {"method": "r²SCAN", "program": "dft", "energy_above_hull_meV_per_atom": 81, "magnetic_order": "ferromagnetic"}, "notes_on_the_results": {"notes": ["Its heat of solution on W is −0.78 eV, counted from antiferromagnetic δ-Mn (space group Im-3m, lower in r²SCAN than its usual form), so dissolving it gives off heat. That is for the growth of the host that favours the solute most, with a chemical potential, counted from the element at 0 K, of −0.11 eV for W, in equilibrium with elemental Ti. It would be −0.32 eV on Ti1 and 0.00 eV on Ti2, in the growth that favours each. At saturation the heat on W is −0.53 eV, with chemical potentials, counted from the elements at 0 K, of −0.25 eV for Mn and −0.11 eV for W, in equilibrium with elemental Ti and solid TiMn (structure by analogy). That heat depends on how stable solid TiMn really is, for which only a predicted structure was used. With little or no cost even then, it may dissolve far beyond the dilute limit, or form a compound that isn't listed. The host lies 81 meV per atom above its competing phases, which set the chemical potentials. Its own atoms' are on average that much higher, and one element's may be several times that, which would shift the heats.", "Relaxing moves the nearest atoms: 14 Ti by 0.01 Å outwards on average. By the cell's stress and the host's bulk modulus, each atom of Mn would swell the crystal by 0.9 Å³, or 6% of a mean atom's volume. The Mn has a moment of 3.59 μB, against the host's. It changes the crystal's net moment by −1.78 μB.", "The remaining notes are on the crystal's structure and ground state.", "Another structure of this formula, one from Alexandria in space group P2_1/m, lies 12 meV per atom below the crystal."]}, "run_times": {"this_property": ["Choice of a supercell: 2 s on 16 vCPUs (AMD EPYC).", "r²SCAN single point, 3 runs (4 atoms, 3,456 k-points, spin-polarised): 10 to 15 s each on 4 vCPUs (AMD EPYC), summing to 37 s.", "r²SCAN single point, 9 runs (64 atoms, spin-polarised): from 29 s (3×3×3 k-mesh) to 5.8 min (6×6×6 k-mesh) on 16 vCPUs (AMD EPYC), summing to 16 min.", "r²SCAN relaxation in a fixed cell, 6 runs (64 atoms, 3×3×3 k-mesh, spin-polarised): from 49 s (3 steps) to 3.8 min (9 steps) on 16 vCPUs (AMD EPYC), summing to 9.3 min.", "Together these used 6.8 vCPU-hours.", "Its runs, timed or not, include those on the perfect crystal, but not any shared ones behind its elements' energies and its competing phases."]}}